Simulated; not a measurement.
{"formula": "La3O3S", "space_group": "R-3", "property": "phonon spectrum", "method": {"name": "harmonic phonons by finite displacements in r²SCAN", "program": "The DFT code for the forces and phonopy 4.13 for the interpolation, with our own scripts for the force constants and sums", "known_error": "In our tests of r²SCAN on insulators without moments, the highest optical frequency at Γ, without any longitudinal shift, was typically 1.3% from the measured one (91 crystals) and the entropy at 298 K 1.2% (62), with nine in ten within about 6 and 4%, but one soft polar mode was 30% too low."}, "notes": ["The force constants are from frozen waves at 4 distinct wavevectors, on a superlattice that is at least 14 Å across.", "The LO–TO splitting is from Born charges and ε∞ found by perturbation theory with r²SCAN.", "The optical frequencies at Γ are without the shift of the longitudinal modes.", "The sums over the modes are given whether or not the crystal survives to each temperature, and leave out anharmonicity and thermal expansion.", "An instability between the calculated wavevectors could be missed, as could a weak one to a uniform strain.", "The Debye temperature is that of a Debye spectrum with the same mean frequency, and can lie far from the usual one, which rests on the sound waves.", "The dispersion's lines are in the reciprocal axes of the conventional cell, and run from Γ up to the wave that doubles the primitive cell. A point with * is interpolated, which is least sure for the lowest branches, and can make a real mode imaginary. At ζ = 0 the longitudinal modes have their shift for that direction.", "Wavevectors q are in the reciprocal axes of the conventional cell."], "caution": "The crystal's structure or ground state is in some doubt; see the notes after the results.", "values": {"has_imaginary_modes": false, "highest_frequency_cm-1": 499, "optical_frequencies_at_gamma_cm-1": [97, 97, 110, 110, 111, 111, 128, 130, 146, 156, 177, 177, 179, 179, 184, 194, 194, 205, 205, 222, 225, 239, 243, 277, 277, 279, 279, 290, 290, 337, 337, 355, 368, 378, 380, 432, 432, 443, 443], "highest_longitudinal_frequency_at_gamma_cm-1": 494, "frequencies_at_zone_boundary_cm-1": {"q = (0, 0, 3/2)": [54, 54, 85, 85, 89, 111, 111, 112, 112, 120, 125, 151, 151, 162, 175, 175, 178, 178, 193, 193, 205, 205, 222, 234, 248, 274, 276, 276, 279, 279, 291, 291, 337, 337, 357, 368, 374, 439, 439, 440, 440, 499], "q = (1/2, 0, 1/2)": [71, 74, 76, 81, 86, 97, 108, 113, 116, 119, 123, 126, 151, 154, 168, 175, 178, 196, 201, 205, 205, 210, 217, 221, 248, 259, 261, 280, 285, 289, 295, 321, 330, 340, 347, 347, 407, 427, 433, 443, 446, 450], "q = (0, 1/2, 1)": [75, 78, 82, 85, 87, 104, 106, 112, 113, 116, 118, 124, 154, 162, 169, 175, 183, 184, 195, 201, 205, 205, 213, 217, 248, 258, 262, 281, 286, 292, 296, 308, 328, 339, 345, 347, 401, 425, 427, 449, 450, 464]}, "dispersion_cm-1": {"(ζ, 0, 0)": {"ζ = 0": [0, 0, 0, 97, 97, 110, 110, 111, 111, 128, 130, 146, 156, 177, 179, 179, 179, 184, 194, 205, 205, 210, 222, 225, 239, 243, 277, 277, 279, 284, 290, 337, 337, 355, 367, 378, 380, 410, 432, 435, 443, 443], "ζ = 3/4*": [56, 58, 84, 95, 99, 101, 104, 108, 116, 120, 122, 133, 147, 164, 168, 178, 179, 191, 194, 199, 204, 206, 220, 223, 242, 248, 270, 276, 279, 293, 302, 319, 328, 340, 351, 359, 395, 430, 438, 443, 448, 465], "ζ = 3/2": [75, 78, 82, 85, 87, 104, 106, 112, 113, 116, 118, 124, 154, 162, 169, 175, 183, 184, 195, 201, 205, 205, 213, 217, 248, 258, 262, 281, 286, 292, 296, 308, 328, 339, 345, 347, 401, 425, 427, 449, 450, 464]}, "(ζ, ζ, 0)": {"ζ = 0": [0, 0, 0, 97, 97, 110, 110, 111, 111, 128, 130, 146, 156, 177, 179, 179, 179, 184, 194, 205, 205, 210, 222, 225, 239, 243, 277, 277, 279, 284, 290, 337, 337, 355, 367, 378, 380, 410, 432, 435, 443, 443], "ζ = 1/3*": [72, 76, 80, 84, 85, 88, 109, 113, 114, 114, 120, 130, 162, 167, 169, 173, 176, 188, 193, 203, 204, 210, 213, 220, 254, 259, 262, 275, 280, 289, 306, 321, 324, 335, 343, 347, 402, 422, 427, 447, 452, 459], "ζ = 1/2": [75, 78, 82, 85, 87, 104, 106, 112, 113, 116, 118, 124, 154, 162, 169, 175, 183, 184, 195, 201, 205, 205, 213, 217, 248, 258, 262, 281, 286, 292, 296, 308, 328, 339, 345, 347, 401, 425, 427, 449, 450, 464]}, "(0, 0, ζ)": {"ζ = 0": [0, 0, 0, 97, 97, 110, 110, 111, 111, 128, 131, 146, 156, 177, 177, 179, 179, 184, 194, 194, 205, 205, 225, 239, 242, 268, 277, 277, 279, 279, 290, 290, 337, 337, 357, 367, 378, 432, 432, 443, 443, 494], "ζ = 3/4*": [35, 35, 57, 93, 93, 109, 109, 113, 113, 119, 135, 144, 160, 171, 176, 176, 179, 179, 194, 194, 205, 205, 223, 237, 246, 271, 276, 276, 279, 279, 291, 291, 337, 337, 356, 368, 376, 435, 435, 442, 442, 497], "ζ = 3/2": [54, 54, 85, 85, 89, 111, 111, 112, 112, 120, 125, 151, 151, 162, 175, 175, 178, 178, 193, 193, 205, 205, 222, 234, 248, 274, 276, 276, 279, 279, 291, 291, 337, 337, 357, 368, 374, 439, 439, 440, 440, 499]}}, "density_of_states": {"bin_width_cm-1": 25, "percent_of_modes": [0, 1, 3, 9, 13, 4, 6, 10, 11, 3, 5, 8, 4, 7, 2, 1, 2, 8, 3, 0]}, "mean_frequency_cm-1": 230, "mean_frequency_by_element_cm-1": {"La": 133, "O": 333, "S": 212}, "debye_temperature_of_the_mean_frequency_K": 442, "widest_gap_cm-1": 0, "zero_point_energy_meV_per_atom": 42.8, "vibrational_free_energy_meV_per_atom": {"50 K": 43, "100 K": 40, "200 K": 26, "298 K": 2, "600 K": -112, "1000 K": -322}, "vibrational_entropy_J_per_K_mol_atoms": {"50 K": 2.2, "100 K": 8.0, "200 K": 19.1, "298 K": 27.4, "600 K": 43.8, "1000 K": 56.3}, "isochoric_heat_capacity_J_per_K_mol_atoms": {"50 K": 4.9, "100 K": 12.1, "200 K": 19.5, "298 K": 22.1, "600 K": 24.2, "1000 K": 24.7}, "isochoric_specific_heat_at_298_K_J_per_g_K": 0.312, "mean_on_site_force_constant_N_per_m": {"La": 172, "O": 112, "S": 90}, "rms_displacement_along_one_axis_at_298_K_Å": {"La": 0.072, "O": 0.089, "S": 0.085}, "rms_displacement_along_one_axis_at_0_K_Å": {"La": 0.033, "O": 0.06, "S": 0.052}, "rms_displacement_by_axis_at_298_K_Å": {"La": {"c": 0.072, "perpendicular to c": 0.072}, "O": {"c": 0.088, "perpendicular to c": 0.089}, "S": {"c": 0.079, "perpendicular to c": 0.088}}}, "structure": {"cell": {"a": 7.016, "c": 20.788}, "sites": [["La", "18f", 0.0003, 0.3334, 0.26], ["O", "18f", 0.0007, 0.6684, 0.6235], ["S", "6c", 0, 0, 0.1667]], "relaxed_in": "r²SCAN", "starting_structure": "a calculated one from the Alexandria database"}, "ground_state": {"method": "r²SCAN", "program": "dft", "energy_above_hull_meV_per_atom": 20, "magnetic_order": "none"}, "notes_on_the_results": {"notes": ["The zone's boundary is listed only where a wave doubles the cell. The softest mode there has 91% of its kinetic energy on La, and moves the atoms mostly perpendicular to c. La moves furthest.", "The spectrum has no gap wider than 6 cm⁻¹.", "The remaining notes are on the crystal's structure and ground state.", "In r²SCAN, a gap as narrow as this crystal's is often half the real one, or less."]}, "run_times": {"this_property": ["r²SCAN single point, 64 runs: from 13 s (14 atoms, 200 k-points) to 91 s (28 atoms, 100 k-points) on 16 vCPUs (AMD EPYC), summing to 60 min.", "r²SCAN DFPT permittivity and Born charges with their ground state (14 atoms, 162 k-points, further k-points of its own for the field's response): 78 s on 16 vCPUs (AMD EPYC).", "phonopy, phonon spectrum and thermal properties from given force constants (14 atoms): 12 s on 4 vCPUs (Intel Xeon).", "phonopy, phonon density of states from given force constants (14 atoms): 6 s on 4 vCPUs (Intel Xeon).", "phonopy, phonon dispersion from given force constants (14 atoms): 1 s on 4 vCPUs (Intel Xeon).", "Together these used 16 vCPU-hours."]}}